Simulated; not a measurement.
{"formula": "Na2SrCeS4", "space_group": "P2/m", "property": "band gap", "method": {"name": "HSE06, without phonons or spin–orbit coupling, but for the values that name the coupling", "program": "dft", "known_error": "In our three tests on gaps that end in an empty f level, HSE06 without spin–orbit coupling lay 0 to 1.1 eV above the measured optical gap."}, "notes": ["HSE06's band edges were sought on its k-mesh, at points where the ground state's bands lie at or near their edges, and where its own levels pointed to a narrower gap. So a place that symmetry doesn't fix is usually taken from those bands, and is only rough.", "The change that spin–orbit coupling makes to the gap is from HSE06 made self-consistent with it.", "Coordinates of k are in the reciprocal axes of the conventional cell.", "The remaining notes are on the crystal's structure and ground state.", "r²SCAN leaves the 4f electron of trivalent Ce at the Fermi level, which can make an insulator a metal. A partly filled 4f shell has several states in r²SCAN, and a calculation can end in one that is up to 0.1 eV per atom above the lowest."], "caution": "The crystal's structure or ground state is in some doubt; see the notes after the results.", "values": {"band_gap_eV": 2.06, "gap_type": "indirect", "valence_top_at": "near k = (0.37, 0.03, −0.43)", "conduction_bottom_at": "zone-boundary point k = (0, 0.5, 0.5)", "least_direct_gap_eV": 2.28, "least_direct_gap_at": "zone-boundary point k = (0.5, 0, −0.5)", "band_gap_with_spin_orbit_eV": 1.97, "least_direct_gap_with_spin_orbit_eV": 2.17}, "structure": {"cell": {"a": 6.996, "b": 4.156, "c": 7.207, "beta": 109.78}, "sites": [["Na", "1a", 0, 0, 0], ["Na", "1f", 0, 0.5, 0.5], ["Sr", "1e", 0.5, 0.5, 0], ["Ce", "1g", 0.5, 0, 0.5], ["S", "2m", 0.266, 0, 0.7295], ["S", "2n", 0.2679, 0.5, 0.2734]], "relaxed_in": "r²SCAN", "starting_structure": "a calculated one from the Alexandria database"}, "ground_state": {"method": "r²SCAN", "program": "dft", "energy_above_hull_meV_per_atom": 31, "band_gap_eV": 1.16, "magnetic_order": "none"}, "notes_on_the_results": {"notes": ["The remaining notes are on the crystal's structure and ground state.", "Its Ce comes out tetravalent, with no moment, which is doubtful in a compound without N, O, F or Cl: in our tests Ce was trivalent in all 30 such compounds that had a gap and a measured structure, though most of their formulas ask for that. So the real crystal, if it exists, may have moments on Ce, and then a narrower gap or none, whatever the method's usual error."]}, "run_times": {"this_property": ["HSE06 single point with band energies, 2 runs (8 atoms, bands at 8 k-points): 67 s (80 k-points) and 85 s (48 k-points) on 16 vCPUs.", "r²SCAN+SOC single point with band energies (8 atoms, 32 k-points, with a search for the band edges over many further k-points): 10 s on 16 vCPUs (Intel Xeon).", "HSE06+SOC single point with band energies (8 atoms, 48 k-points, bands at 3 k-points): 8.3 min on 16 vCPUs (Intel Xeon).", "Together these used 2.9 vCPU-hours."]}}